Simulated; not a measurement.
{"formula": "CsSb(AsO4)2", "space_group": "P-3", "property": "effective masses", "method": {"name": "r²SCAN without spin–orbit coupling or phonons, as the bare bands' conductivity masses, averaged over each edge's carriers at 300 K", "program": "The DFT code and BoltzTraP2 26.3.1", "known_error": "We have no test on bands as narrow as its holes', whose masses depend strongly on the functional, and whose real carriers often hop as small polarons, while in our tests the electrons' masses of 12 semiconductors were 8% off HSE06's."}, "notes": ["A carrier's mass is the harmonic mean over directions.", "The distance to the next band is the least at one k-point, among the states within 0.1 eV of the edge.", "Spin–orbit coupling on its heavy atoms can change the masses markedly.", "The remaining notes are on the crystal's structure and ground state.", "The gap in r²SCAN is typically 20 to 30% too narrow, by our tests."], "structure": {"cell": {"a": 4.992, "c": 9.472}, "sites": [["Cs", "1a", 0, 0, 0], ["Sb", "1b", 0, 0, 0.5], ["As", "2d", "1/3", "2/3", 0.3108], ["O", "2d", "1/3", "2/3", 0.139], ["O", "6g", 0.0304, 0.3322, 0.3766]], "relaxed_in": "r²SCAN", "starting_structure": "a calculated one, made by putting other elements into a structure from the Materials Project or the Crystallography Open Database and relaxing it with the learned potential PET-OMat"}, "values": {"electron_mass_mₑ": 0.68, "electron_masses_by_direction_mₑ": {"in the ab plane": 0.56, "along c": 1.2}, "electron_density_of_states_mass_mₑ": 0.68, "effective_density_of_conduction_states_at_300_K_per_cm3": 1.4e+19, "conduction_bottom_at": "Γ", "distance_to_the_next_conduction_band_eV": 2.11, "hole_mass_mₑ": 4.9, "hole_masses_by_direction_mₑ": {"in the ab plane": 9.3, "along c": 2.5}, "hole_density_of_states_mass_mₑ": 10, "effective_density_of_valence_states_at_300_K_per_cm3": 7.9e+20, "valence_top_at": "A", "distance_to_the_next_valence_band_eV": 0.0}, "ground_state": {"method": "r²SCAN", "program": "dft", "energy_above_hull_meV_per_atom": 0, "magnetic_order": "none"}, "notes_on_the_results": {"notes": ["Two bands meet at the valence top, to within 5 meV."]}, "run_times": {"this_property": ["r²SCAN single point with band energies (12 atoms, 48 k-points, bands at 58 k-points): 16 s on 4 vCPUs (Intel Xeon).", "r²SCAN single point with band energies, 4 runs (12 atoms, 48 k-points): from 5 s (bands at 145 k-points) to 12 s (bands at 320 k-points) on 16 vCPUs (AMD EPYC), summing to 32 s.", "BoltzTraP2, band interpolation and Boltzmann transport (12 atoms, 5 bands, 464 irreducible k-points): 9 s on 4 vCPUs (AMD EPYC).", "Together these used 10 vCPU-minutes."]}}